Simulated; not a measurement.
{"formula": "Ag2ZnSnS4", "space_group": "I-42m", "property": "effective masses", "method": {"name": "r²SCAN without spin–orbit coupling or phonons, as the bare bands' conductivity masses, averaged over each edge's carriers at 300 K", "program": "The DFT code and BoltzTraP2 26.3.1"}, "notes": ["A carrier's mass is the harmonic mean over directions.", "The distance to the next band is the least at one k-point, among the states within 0.1 eV of the edge.", "Spin–orbit coupling on its heavy atoms can change the masses markedly.", "Spin–orbit coupling splits a degenerate valence top, and can make the holes' density-of-states mass lighter.", "The remaining notes are on the crystal's structure and ground state.", "A real form can lie above another if it is made at high pressure or temperature. DFT can also misrank two forms, as r²SCAN puts rutile above anatase, and hcp Co above bcc.", "r²SCAN puts Cu's and Ag's filled d levels too high, so such a compound's gap is typically 0.6 to 1.1 eV too narrow, and can close."], "caution": "Some of these results are doubtful; see the notes after them.", "structure": {"cell": {"a": 5.48, "c": 12.211}, "sites": [["Ag", "4d", 0, 0.5, 0.25], ["Zn", "2a", 0, 0, 0], ["Sn", "2b", 0, 0, 0.5], ["S", "8i", 0.2443, 0.2443, 0.1145]], "relaxed_in": "r²SCAN", "starting_structure": "a calculated one from the Materials Project"}, "values": {"electron_mass_mₑ": 0.16, "electron_masses_by_direction_mₑ": {"in the ab plane": 0.15, "along c": 0.22}, "electron_density_of_states_mass_mₑ": 0.16, "effective_density_of_conduction_states_at_300_K_per_cm3": 1.5e+18, "conduction_bottom_at": "Γ", "distance_to_the_next_conduction_band_eV": 2.12, "hole_mass_mₑ": 0.91, "hole_masses_by_direction_mₑ": {"in the ab plane": 0.95, "along c": 0.83}, "hole_density_of_states_mass_mₑ": 1.9, "effective_density_of_valence_states_at_300_K_per_cm3": 6.3e+19, "valence_top_at": "Γ", "distance_to_the_next_valence_band_eV": 0.0}, "ground_state": {"method": "r²SCAN", "program": "dft", "energy_above_hull_meV_per_atom": 20, "magnetic_order": "none"}, "notes_on_the_results": {"notes": ["Two bands meet at the valence top.", "The gap of these bands, 0.67 eV, is well under HSE06's with spin–orbit coupling, 1.33, so a light band's mass is probably too light.", "The remaining notes are on the crystal's structure and ground state.", "The crystal lies 20 meV per atom above another structure of this formula, one from Alexandria in space group I-4."], "on_the_method": {"known_error": "These bands' gap is far from HSE06's, which our tests don't cover, and a light band's mass can then be off by a factor of two or more."}}, "run_times": {"this_property": ["r²SCAN single point with band energies, 2 runs (8 atoms, 147 k-points): 15 s (bands at 38 k-points) and 15 s (bands at 59 k-points) on 4 vCPUs.", "r²SCAN single point with band energies, 4 runs (8 atoms, 147 k-points): from 12 s (bands at 187 k-points) to 27 s (bands at 320 k-points) on 16 vCPUs, summing to 70 s.", "BoltzTraP2, band interpolation and Boltzmann transport (8 atoms, 3 bands, 430 irreducible k-points): 9 s on 4 vCPUs (Intel Xeon).", "Together these used 21 vCPU-minutes."]}}